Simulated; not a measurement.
{"formula": "YZnGa5", "space_group": "P4/mmm", "property": "optical response and colour of a metal", "method": {"name": "r²SCAN", "program": "dft", "known_error": "In our tests on 21 metals, its reflectance near 633 nm missed the measured one by 4 percentage points in the median, but by 19 to 28 in copper, TiN and AuAl₂, and in an earlier test by 38 in VN."}, "notes": ["The spectrum is that of independent particles, without local fields or spin–orbit coupling. The free electrons' damping isn't calculated, but taken as 0.1 eV. The transitions between bands are smeared by 0.1 eV, and their lifetimes, which would smooth peaks and dips, are left out.", "A reflectance is a flat surface's at normal incidence, and the colour is that of its mirror reflection in daylight. They and ε are means over polarisations. The film is free-standing and has that mean ε, and the sunlight is AM1.5G. The sphere is far smaller than the wavelength, and a value for a range is a mean over photon energy.", "The lowest plasmon is taken as the first energy at which ε₁ rises through zero with an ε₂ under 2, or under 5 if that zero is sharp. The strongest peak of energy loss can lie far higher. Over 8 eV ε₁ often grazes zero, so the plasmon can be many eV wide, and another zero could have counted. Its energy hasn't been tested against measurement."], "values": {"unscreened_plasma_energy_of_free_electrons_eV": 6.53, "least_unscreened_plasma_energy_over_polarisations_eV": 6.28, "polarisation_of_plasmon_and_onset": "none, as they are those of the mean ε", "lowest_plasmon_eV": 13.94, "interband_onset_eV": null, "reflectance_percent": {"450 nm": 71, "550 nm": 73, "633 nm": 77, "650 nm": 78}, "permittivity_at_633_nm": {"ε1": -22, "ε2": 22}, "interband_ε2": {"0.5 eV": 138, "0.75 eV": 81, "1 eV": 58, "1.25 eV": 43, "1.5 eV": 36, "2 eV": 21, "3 eV": 12, "5 eV": 7.0}, "plasmonic_quality_−ε1/ε2_at_633_nm": 0.98, "colour_CIELAB": {"L*": 89, "a*": 1, "b*": 3, "C*": 3}, "sunlight_absorbed_by_an_opaque_piece_percent": 22, "daylight_through_a_10_nm_film_percent": 17, "width_of_hyperbolic_range_eV": 0.0, "absorption_of_a_small_sphere_in_water_um2_per_um3": {"400 to 700 nm": 11, "700 to 1350 nm": 2.2}, "mean_interband_ε2_from_800_to_2500_nm": 65}, "structure": {"cell": {"a": 4.442, "c": 6.7}, "sites": [["Y", "1a", 0, 0, 0], ["Zn", "1b", 0, 0, 0.5], ["Ga", "1c", 0.5, 0.5, 0], ["Ga", "4i", 0, 0.5, 0.2984]], "relaxed_in": "r²SCAN", "starting_structure": "a calculated one from the Alexandria database"}, "ground_state": {"method": "r²SCAN", "program": "dft", "energy_above_hull_meV_per_atom": 106, "magnetic_order": "none"}, "notes_on_the_results": {"notes": ["The free electrons' plasma energy is 6.53 eV (6.7 across c and 6.3 along c). With the transitions between bands, the lowest plasmon lies at 13.94 eV, where the mean ε₁ rises through zero and ε₂, with the free electrons' part, is 0.24.", "The mean ε₂ of the transitions between bands is already over 1 at 0.3 eV, the lowest energy that is looked at, so no onset is given. A clear window, in which it stays under 1 just above the plasmon, is looked for only where the plasmon lies under 5 eV.", "At 633 nm, depending on the polarisation, it reflects 79% across c and 73% along c, a contrast of 6 points.", "The absorption of a small sphere of it in water has no strong, clear peak between 0.5 and 5 eV, but rises to 66 μm² per μm³ by 5 eV. The sphere's plasmon needs ε₁ near −3.5 and a small ε₂."]}, "run_times": {"this_property": ["r²SCAN single point with independent-particle optics (7 atoms, 490 k-points, 245-point k-mesh for the optics, 89 bands, k·p interpolation between the k-points): 43 s on 4 vCPUs (AMD EPYC)."]}}